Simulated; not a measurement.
{"formula": "CaSn4", "space_group": "Cmcm", "property": "relaxed structure and formation energy", "method": {"name": "r²SCAN", "program": "dft", "known_error": "On alloys and other crystals with few anions or none in our tests, it missed measured formation enthalpies by 0.05 eV per atom and volumes by 1.5% on average. Its competing phases and elements may have used any of our builds. Put on one zero, their energies agreed within 0.13 meV per atom in nine of ten, but about one magnetic run in fifty ended in another state."}, "notes": ["A learned potential took the relaxation's first steps, and DFT finished it. No distortion of lower symmetry was looked for, except any that an order of spins or orbitals brings, so the crystal may be unstable against one.", "The values with spin–orbit coupling rest on a further run, with no atom moved. All the others leave it out.", "The hull is built from a list of measured and predicted phases of these elements, in the same method. Most of those were relaxed by a learned potential and then loosely by DFT, which in a few left the potential's cell as it was.", "The states at the Fermi level are averaged over about 0.1 eV.", "A label such as Sn1 counts that element's sites, in the structure's order.", "The formation energy is relative to fcc Ca and grey Sn.", "Our list of phases has no other structure of this formula, so none was compared.", "r²SCAN puts grey tin, the reference for Sn, about 0.1 eV per atom too far below white tin, the metal (against the real difference in Mehl et al., arXiv:2010.07168). So a metal's formation energy can be about 0.1 eV too high for each Sn atom, as our fit to measured intermetallics also finds, with a wide scatter. That changes its energy above the hull only where elemental Sn is a competing phase."], "values": {"formation_energy_eV_per_atom": -0.251, "energy_above_hull_meV_per_atom": 78, "cohesive_energy_eV_per_atom": 3.28, "band_gap_eV": 0.0, "states_at_fermi_level_per_eV_per_atom": 0.48, "unenhanced_sommerfeld_coefficient_mJ_per_K2_per_mol_of_atoms": 1.13, "density_g_per_cm3": 6.22, "volume_Å3_per_atom": 27.51, "magnetic_order": "none", "formation_energy_with_spin_orbit_eV_per_atom": -0.25, "band_gap_with_spin_orbit_eV": 0.0, "states_at_fermi_level_with_spin_orbit_per_eV_per_atom": 0.47, "dimensions_of_bonding": 3, "is_polar": false, "nearest_neighbours_Å": {"Sn–Sn": 2.91, "Ca–Sn": 3.36}, "neighbours": {"Ca": "13 Sn at 3.36 to 3.64 Å", "Sn1": "8 Sn (4 at 3.25, 2 at 3.40 and 2 at 3.46 Å) and 4 Ca at 3.47 Å", "Sn2": "8 Sn (4 at 3.25 and 4 at 3.30 Å) and 3 Ca (1 at 3.47 and 2 at 3.48 Å)", "Sn3": "6 Sn at 2.91 to 3.40 Å and 3 Ca (2 at 3.36 and 1 at 3.64 Å)"}, "lowest_mixture_of_other_formulas": [{"formula": "CaSn2", "space_group": "R-3m", "share_of_atoms": 0.6, "formation_energy_eV_per_atom": -0.548, "structure_is_by_analogy": true}, {"formula": "Sn", "share_of_atoms": 0.4}], "energy_above_that_mixture_meV_per_atom": 78}, "structure": {"cell": {"a": 4.586, "b": 17.36, "c": 6.911}, "sites": [["Ca", "4c", 0, 0.3873, 0.25], ["Sn", "4a", 0, 0, 0], ["Sn", "4c", 0, 0.5874, 0.25], ["Sn", "8f", 0, 0.1952, 0.0391]], "relaxed_in": "r²SCAN", "before_relaxation": {"source": "a calculated one from the Alexandria database", "space_group": "Cmcm", "cell": {"a": 4.716, "b": 17.207, "c": 6.867}, "sites": [["Ca", "4c", 0, 0.3873, 0.25], ["Sn", "4a", 0, 0, 0], ["Sn", "4c", 0, 0.5884, 0.25], ["Sn", "8f", 0, 0.1945, 0.0328]]}}, "notes_on_the_results": {"notes": ["The relaxed crystal is itself among the listed phases, one built by analogy.", "No moments survive from a start with parallel spins."]}, "run_times": {"relaxation_and_ground_state": ["The learned potential PET-MAD, first guess at the structure, which DFT may not use (10 atoms): 12 s on 4 vCPUs (Intel Xeon).", "r²SCAN single point, 4 runs (10 atoms): from 9 s (36 k-points, spin-polarised) to 36 s (360 k-points) on 4 vCPUs (AMD EPYC), summing to 78 s.", "r²SCAN relaxation (10 atoms, 162 k-points, 4 steps): 12 s on 16 vCPUs (AMD EPYC).", "r²SCAN single point with band energies (10 atoms, 162 k-points, bands at 166 k-points): 13 s on 16 vCPUs (AMD EPYC).", "r²SCAN single point with density of states (10 atoms, 100 k-points, 800-point k-mesh for the density of states): 10 s on 16 vCPUs (AMD EPYC).", "r²SCAN+SOC single point with density of states (10 atoms, 100 k-points, 800-point k-mesh for the density of states): 42 s on 16 vCPUs (AMD EPYC).", "Together these used 27 vCPU-minutes."]}}